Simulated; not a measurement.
{"material": "amorphous SiO₂/largely crystalline HfO₂ with an oxide layer of 75% Nb and 25% Li", "family": "dipole layers between amorphous silica and largely crystalline hafnia", "design": {"dopant": "Li", "codopant": "Nb", "share": 75}, "added_cations_1e14_per_cm2": {"Li": 1.81, "Nb": 5.44}, "method": "Learned potentials made this structure. NEP89 quenched the two films, and PET-MAD relaxed them, and then, with every mass set to 25 u, melted the middle of the stack at 5000 K, held it at 3200 K for 4.5 ps, cooled it to 1400 K in 9 ps and then to 100 K, and relaxed it. r²SCAN at 500 eV (PAW, Γ point, dipole correction) then relaxed it for up to 12 steps, towards 0.12 eV/Å. Atoms tagged 0 stayed where the potentials put them, and those tagged 2 moved as one body. The undoped stacks' and crystalline oxides' values were calculated beforehand in the DFT code, with the same PAW files. A threshold shift is the vacuum step of a blank, which is the same stack with a layer of HfO₂, less this stack's.", "check_against_measurements": "This method missed its check: for six elements, differences between mean shifts were 0.32 V off, where 0.25 was allowed and predicting no change gives 0.44. That supports a large change's direction, and not its size. The other quantities are unchecked. No measured shift was compared for Li. No measured shift was compared for Nb.", "limits": "There is no silicon channel, gate metal or fixed charge, and the layer was put at the interface by hand. The potentials have no explicit long-range electrostatics. PET-MAD's energies favour large dipoles more than r²SCAN's do, so it probably exaggerates differences between layers. The slab's free faces can set its gap. The melt's height is fixed by an assumed volume for each oxide, which the added thickness mostly repeats.", "note": "This is one small glass. Its step scatters from glass to glass by 0.6 to 1.2 V, depending on the layer, so only the mean of many is a prediction. A state's shares are as the DFT code divides it among the atoms, and another division would give other shares.", "zero_of_the_shifts": "The blank only adds HfO₂ to HfO₂, which should shift nothing, yet its vacuum step lies 0.26 ± 0.05 V from that of the stack with no layer, for an unknown cause. So the zero of these shifts is unsure by about that much, and those from the blank were mostly more negative than the measured ones.", "threshold_shift_of_all_cells_V": {"mean": -0.38, "standard_error": 0.066, "cells": 128, "mean_from_the_stack_with_no_layer": -0.116}, "r2SCAN": {"vacuum_step_hafnia_less_silica_eV": -0.789, "slab_gap_eV": 3.533, "highest_filled_state_shares": {"Si": 0.0, "O": 0.95, "Hf": 0.04, "Li": 0.0, "Nb": 0.0}, "lowest_empty_state_shares": {"Si": 0.01, "O": 0.31, "Hf": 0.02, "Li": 0.0, "Nb": 0.65}, "threshold_shift_V": -0.816, "largest_force_left_eV_per_angstrom": 0.092, "dopants": {"Li": {"effective_coordination_number": 3.39, "oxygen_bond_angstrom": 2.006, "share_of_its_oxygens_on_Si": 0.57, "share_of_its_oxygens_on_Hf": 0.29}, "Nb": {"effective_coordination_number": 4.93, "oxygen_bond_angstrom": 1.926, "share_of_its_oxygens_on_Si": 0.41, "share_of_its_oxygens_on_Hf": 0.44}}, "Si_O_Si_bridges": 42, "oxygens_on_one_Si": 12, "O_O_bonds": 0}, "structure_from_the_learned_potentials": {"cell_angstrom": [10.5, 10.5, 29.0], "elements": "Si Si O O Si O O Si O Si Si Si O O O O Si Si O O O O Si O O O O O Si O Si O O O O O Si O Si O Si O O O O O O O O O Si O Si Si Si Si O Si O O O O O Si Si O O O O O O Si O Hf O Hf O O O O O O O O O Hf O Hf Hf O O O O O O Hf Hf O Hf Hf O O O O O O Hf Hf O Hf Hf Hf O O Hf O Hf O O Hf O Hf O O Hf Hf O Hf O O O O O O Hf O O O O Hf O Hf O O Li Nb O O O O O O Li Nb O O O Nb O O O O O Nb Nb O Nb O", "tags": "011000010001101000101101010110100101011010111000000101110001111011010101222121111121211212211212111121122221112122212222222212112221112211221111111111111111111111111111", "positions_angstrom": [[4.136, 7.156, 6.273], [7.235, 9.59, 12.212], [8.544, 4.672, 11.225], [8.192, 3.64, 8.591], [0.783, 10.255, 5.925], [3.46, 0.611, 8.957], [5.888, 6.121, 8.492], [3.815, 6.302, 11.486], [10.328, 5.417, 7.87], [1.398, 2.364, 6.419], [1.23, 7.497, 5.844], [6.478, 9.965, 14.935], [6.361, 8.256, 12.486], [1.045, 3.868, 5.995], [2.34, 3.008, 9.8], [9.166, 0.664, 8.79], [3.33, 0.616, 7.35], [4.938, 7.411, 8.888], [7.403, 2.282, 18.091], [4.761, 0.127, 6.81], [2.911, 1.232, 11.713], [2.294, 5.118, 14.674], [5.347, 4.935, 7.47], [3.251, 9.358, 12.478], [4.253, 4.158, 8.379], [6.587, 8.329, 15.141], [7.31, 9.97, 7.026], [9.326, 6.982, 12.057], [9.761, 8.242, 11.16], [4.71, 5.647, 6.154], [7.693, 3.737, 10.189], [0.608, 2.029, 7.8], [0.932, 1.259, 5.29], [1.042, 0.738, 9.996], [3.703, 7.352, 7.832], [3.777, 4.825, 10.872], [5.804, 9.42, 7.094], [6.211, 4.392, 10.187], [1.125, 4.057, 10.294], [8.168, 1.87, 6.645], [10.442, 1.609, 9.199], [9.794, 10.191, 6.521], [4.902, 6.174, 15.361], [4.882, 2.285, 10.313], [1.296, 4.062, 11.932], [0.265, 6.257, 5.401], [1.03, 7.616, 7.474], [5.348, 8.243, 6.026], [2.071, 10.156, 6.943], [5.714, 8.797, 8.598], [7.937, 3.423, 7.018], [7.42, 2.3, 10.954], [8.584, 0.428, 7.268], [2.551, 1.381, 10.143], [4.686, 3.865, 9.931], [1.983, 8.348, 12.489], [6.418, 3.913, 6.841], [10.377, 4.962, 6.308], [2.784, 7.264, 5.416], [4.467, 7.385, 10.418], [0.695, 8.823, 11.603], [9.53, 9.106, 14.594], [0.585, 2.593, 14.619], [0.256, 6.779, 8.639], [5.983, 1.61, 11.358], [8.6, 9.351, 11.366], [2.973, 2.084, 6.72], [9.873, 7.738, 9.575], [0.846, 8.879, 5.074], [1.075, 5.629, 9.784], [8.918, 4.305, 6.063], [8.742, 5.581, 12.565], [3.648, 0.311, 23.862], [10.268, 7.308, 22.398], [6.134, 2.059, 22.098], [6.018, 7.33, 18.637], [6.132, 5.558, 22.106], [2.206, 7.301, 20.021], [3.181, 2.153, 14.572], [4.831, 3.914, 20.068], [7.45, 7.249, 20.109], [2.208, 0.332, 20.064], [0.883, 9.057, 22.106], [6.235, 10.486, 11.202], [0.881, 5.559, 22.112], [8.598, 9.018, 19.812], [2.331, 10.429, 14.974], [2.355, 2.06, 23.49], [3.466, 1.911, 19.748], [8.897, 3.808, 23.867], [8.858, 2.064, 21.903], [0.438, 0.33, 16.446], [6.657, 0.248, 16.311], [3.61, 2.066, 21.906], [7.507, 3.751, 20.07], [10.268, 3.809, 22.395], [8.748, 2.091, 19.761], [1.551, 8.072, 13.996], [0.762, 0.208, 18.576], [8.556, 5.524, 19.818], [6.133, 9.058, 22.103], [6.928, 5.467, 18.328], [4.746, 9.151, 18.184], [3.609, 9.057, 21.91], [3.646, 3.808, 23.865], [8.855, 5.558, 21.91], [2.354, 5.557, 23.495], [6.22, 0.218, 18.261], [7.554, 0.36, 19.796], [0.747, 3.963, 18.454], [2.354, 9.057, 23.494], [3.403, 9.094, 19.789], [8.897, 0.311, 23.857], [8.895, 7.308, 23.868], [7.603, 9.057, 23.491], [10.037, 3.85, 20.253], [10.271, 0.309, 22.39], [6.456, 3.807, 23.916], [3.605, 5.558, 21.908], [7.605, 2.06, 23.487], [3.645, 7.308, 23.863], [5.021, 0.309, 22.392], [6.458, 0.31, 23.916], [1.205, 3.807, 23.922], [0.724, 7.354, 18.505], [7.603, 5.557, 23.493], [4.765, 7.343, 20.26], [3.34, 5.654, 19.746], [1.208, 0.31, 23.916], [1.205, 7.311, 23.926], [6.455, 7.309, 23.919], [1.914, 3.52, 16.741], [4.746, 0.22, 20.28], [2.057, 9.051, 18.197], [5.017, 3.808, 22.391], [8.857, 9.055, 21.908], [2.478, 1.267, 17.722], [9.975, 7.285, 20.234], [0.883, 2.06, 22.103], [5.018, 7.306, 22.392], [9.951, 5.551, 18.307], [3.46, 5.123, 16.48], [7.257, 8.875, 18.242], [10.009, 9.076, 18.398], [4.842, 9.001, 11.446], [1.806, 1.645, 15.933], [0.612, 7.574, 16.488], [2.383, 6.901, 11.846], [9.835, 5.006, 13.63], [4.93, 3.943, 17.026], [4.982, 1.877, 18.459], [7.42, 5.748, 13.506], [3.41, 9.531, 16.786], [1.012, 4.184, 13.78], [2.012, 5.659, 18.042], [5.274, 1.729, 12.807], [7.375, 10.388, 13.623], [6.106, 3.604, 18.513], [4.338, 6.227, 18.056], [10.311, 3.053, 10.0], [10.006, 0.332, 20.263], [10.318, 2.121, 18.369], [2.314, 3.703, 19.705], [0.57, 9.035, 15.345], [6.0, 6.878, 14.044], [4.913, 10.181, 14.482], [3.682, 0.707, 13.443], [4.721, 6.296, 12.782]]}, "structure_after_r2SCAN": {"cell_angstrom": [10.5, 10.5, 29.0], "elements": "Si Si O O Si O O Si O Si Si Si O O O O Si Si O O O O Si O O O O O Si O Si O O O O O Si O Si O Si O O O O O O O O O Si O Si Si Si Si O Si O O O O O Si Si O O O O O O Si O Hf O Hf O O O O O O O O O Hf O Hf Hf O O O O O O Hf Hf O Hf Hf O O O O O O Hf Hf O Hf Hf Hf O O Hf O Hf O O Hf O Hf O O Hf Hf O Hf O O O O O O Hf O O O O Hf O Hf O O Li Nb O O O O O O Li Nb O O O Nb O O O O O Nb Nb O Nb O", "tags": "011000010001101000101101010110100101011010111000000101110001111011010101222121111121211212211212111121122221112122212222222212112221112211221111111111111111111111111111", "positions_angstrom": [[4.136, 7.156, 6.273], [7.349, 9.668, 12.077], [8.616, 4.747, 11.186], [8.192, 3.64, 8.591], [0.783, 10.255, 5.925], [3.46, 0.611, 8.957], [5.888, 6.121, 8.492], [3.879, 6.284, 11.476], [10.328, 5.417, 7.87], [1.398, 2.364, 6.419], [1.23, 7.497, 5.844], [6.599, 10.06, 14.786], [6.496, 8.317, 12.343], [1.045, 3.868, 5.995], [2.335, 3.015, 9.729], [9.166, 0.664, 8.79], [3.33, 0.616, 7.35], [4.938, 7.411, 8.888], [7.608, 2.377, 17.836], [4.761, 0.127, 6.81], [2.945, 1.27, 11.646], [2.497, 5.206, 14.459], [5.347, 4.935, 7.47], [3.374, 9.371, 12.313], [4.253, 4.158, 8.379], [6.802, 8.437, 14.998], [7.31, 9.97, 7.026], [9.389, 7.068, 12.015], [9.852, 8.303, 11.109], [4.71, 5.647, 6.154], [7.747, 3.789, 10.191], [0.608, 2.029, 7.8], [0.932, 1.259, 5.29], [1.029, 0.75, 9.99], [3.703, 7.352, 7.832], [3.819, 4.802, 10.869], [5.804, 9.42, 7.094], [6.257, 4.43, 10.199], [1.135, 4.064, 10.242], [8.168, 1.87, 6.645], [10.431, 1.618, 9.195], [9.794, 10.191, 6.521], [5.045, 6.38, 15.246], [4.968, 2.294, 10.225], [1.352, 4.044, 11.863], [0.265, 6.257, 5.401], [1.03, 7.616, 7.474], [5.348, 8.243, 6.026], [2.071, 10.156, 6.943], [5.714, 8.797, 8.598], [7.937, 3.423, 7.018], [7.498, 2.352, 10.949], [8.584, 0.428, 7.268], [2.533, 1.4, 10.099], [4.747, 3.877, 9.919], [2.103, 8.362, 12.387], [6.418, 3.913, 6.841], [10.377, 4.962, 6.308], [2.784, 7.264, 5.416], [4.484, 7.385, 10.404], [0.814, 8.841, 11.507], [9.704, 9.186, 14.29], [0.631, 2.684, 14.55], [0.256, 6.779, 8.639], [6.063, 1.636, 11.274], [8.729, 9.451, 11.265], [2.973, 2.084, 6.72], [9.889, 7.768, 9.538], [0.846, 8.879, 5.074], [1.087, 5.65, 9.763], [8.918, 4.305, 6.063], [8.857, 5.652, 12.522], [3.891, 0.39, 23.573], [10.511, 7.387, 22.11], [6.377, 2.138, 21.81], [6.24, 7.401, 18.343], [6.374, 5.637, 21.817], [2.426, 7.39, 19.746], [3.249, 2.247, 14.358], [5.07, 4.02, 19.79], [7.664, 7.323, 19.816], [2.435, 0.383, 19.795], [1.125, 9.136, 21.817], [6.336, 10.528, 11.059], [1.123, 5.638, 21.823], [8.796, 9.102, 19.543], [2.44, 10.503, 14.763], [2.598, 2.138, 23.202], [3.665, 1.984, 19.479], [9.139, 3.886, 23.578], [9.1, 2.143, 21.614], [0.574, 0.397, 16.227], [6.806, 0.39, 16.118], [3.853, 2.145, 21.618], [7.725, 3.841, 19.8], [10.51, 3.888, 22.106], [8.959, 2.182, 19.479], [1.736, 8.134, 13.915], [0.962, 0.271, 18.331], [8.768, 5.604, 19.537], [6.375, 9.137, 21.814], [7.168, 5.549, 18.025], [4.937, 9.214, 17.895], [3.851, 9.136, 21.621], [3.889, 3.887, 23.576], [9.097, 5.637, 21.621], [2.597, 5.636, 23.206], [6.388, 0.309, 18.075], [7.774, 0.456, 19.551], [0.956, 4.046, 18.207], [2.596, 9.136, 23.205], [3.611, 9.146, 19.491], [9.139, 0.39, 23.568], [9.138, 7.388, 23.58], [7.846, 9.136, 23.202], [10.264, 3.926, 19.975], [10.514, 0.388, 22.101], [6.698, 3.886, 23.627], [3.848, 5.637, 21.62], [7.848, 2.138, 23.198], [3.888, 7.387, 23.574], [5.263, 0.388, 22.103], [6.7, 0.39, 23.627], [1.448, 3.886, 23.633], [0.914, 7.417, 18.233], [7.846, 5.636, 23.204], [4.997, 7.425, 19.976], [3.552, 5.733, 19.499], [1.45, 0.389, 23.628], [1.448, 7.39, 23.637], [6.698, 7.388, 23.63], [2.11, 3.603, 16.507], [4.987, 0.286, 19.964], [2.248, 9.113, 17.876], [5.26, 3.887, 22.102], [9.1, 9.134, 21.619], [2.677, 1.348, 17.477], [10.189, 7.358, 19.951], [1.126, 2.139, 21.814], [5.26, 7.385, 22.104], [10.153, 5.608, 18.034], [3.665, 5.19, 16.254], [7.449, 8.984, 17.994], [10.206, 9.161, 18.145], [4.956, 9.034, 11.309], [1.924, 1.735, 15.727], [0.601, 7.581, 16.252], [2.441, 6.873, 11.815], [9.987, 5.107, 13.556], [5.173, 4.03, 16.705], [5.172, 1.997, 18.19], [7.541, 5.787, 13.468], [3.627, 9.628, 16.492], [1.144, 4.251, 13.702], [2.213, 5.738, 17.792], [5.354, 1.724, 12.714], [7.468, 10.498, 13.464], [6.313, 3.707, 18.231], [4.558, 6.262, 17.832], [10.307, 3.072, 9.971], [10.226, 0.425, 19.988], [10.541, 2.2, 18.09], [2.545, 3.774, 19.437], [0.666, 9.097, 15.183], [6.161, 6.991, 13.916], [5.005, 10.188, 14.386], [3.761, 0.715, 13.323], [4.866, 6.321, 12.702]]}, "run_times": ["melt and quench of 2 cells with the learned potential PET-MAD, 64 runs (168 atoms): 2,368 to 6,025 s each on 4 vCPUs (AMD EPYC, Intel Xeon).", "r²SCAN relaxation, 128 runs (168 atoms): 86 to 1,017 s each on 16 vCPUs (AMD EPYC, Intel Xeon).", "HSE06 single point, 4 runs (168 atoms): 381 to 480 s each on 16 vCPUs (AMD EPYC)."]}